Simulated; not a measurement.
{"formula": "Ca5Au12Al2", "space_group": "C2/m", "property": "plasma frequency and Fermi velocity", "method": {"name": "r²SCAN", "program": "The DFT code and BoltzTraP2 26.3.1", "known_error": "In our tests on 28 metals, its plasma frequencies missed the measured ones by 13% in the median and were mostly too high, most of all in the magnets Fe and FeSn, at 1.7 and 2.6 times the measured."}, "notes": ["BoltzTraP2 interpolated the bands from 8258 irreducible k-points. The sums over the Fermi surface are at 300 K, without spin–orbit coupling. The plasma frequency is Drude's, unscreened. All electrons are taken to have one mean free path λ, which isn't calculated. Correlations that make electrons heavier are left out."], "structure": {"cell": {"a": 15.681, "b": 7.485, "c": 6.771, "beta": 94.06}, "sites": [["Ca", "2a", 0, 0, 0], ["Ca", "4i", 0.2421, 0, 0.9261], ["Ca", "4i", 0.3034, 0, 0.4465], ["Au", "4i", 0.0932, 0, 0.5951], ["Au", "4i", 0.4435, 0, 0.7677], ["Au", "8j", 0.1015, 0.3052, 0.8513], ["Au", "8j", 0.1481, 0.1857, 0.2506], ["Al", "4h", 0, 0.2841, 0.5]], "relaxed_in": "r²SCAN", "starting_structure": "a calculated one from the Alexandria database"}, "values": {"plasma_frequency_eV": 3.24, "rms_fermi_velocity_1e5_m_per_s": 4.9, "resistivity_times_mean_free_path_1e-16_ohm_m2": 24.6, "lowest_plasma_frequency_eV": 2.25, "highest_plasma_frequency_eV": 4.16, "resistivity_times_mean_free_path_along_best_axis_1e-16_ohm_m2": 16.0, "resistivity_times_mean_free_path_along_worst_axis_1e-16_ohm_m2": 44.9}, "ground_state": {"method": "r²SCAN", "program": "dft", "energy_above_hull_meV_per_atom": 78, "magnetic_order": "none"}, "notes_on_the_results": {"notes": ["The plasma frequency is 4.16 eV along b, 3.03 normal to the ab plane and 2.25 along a, with a root mean square of 3.24. On their own k-mesh, these sums have 0.35 states per eV and atom at the Fermi level.", "The resistivity times λ is 16.0 × 10⁻¹⁶ Ω m² along b, 26.9 normal to the ab plane and 44.9 along a, with a harmonic mean of 24.6."]}, "run_times": {"this_property": ["r²SCAN single point with band energies, 26 runs (19 atoms, 120 k-points): from 25 s (bands at 57 k-points) to 2.4 min (bands at 735 k-points) on 16 vCPUs, summing to 34 min.", "BoltzTraP2, band interpolation and Boltzmann transport, 5 runs (19 atoms): from 3 s (7 bands, 140 irreducible k-points) to 56 s (7 bands, 2,938 irreducible k-points) on 4 vCPUs (AMD EPYC), summing to 75 s.", "BoltzTraP2, band interpolation and Boltzmann transport (19 atoms, 7 bands, 8,258 irreducible k-points): 3.0 min on 32 vCPUs (AMD EPYC).", "Together these used 11 vCPU-hours."]}}